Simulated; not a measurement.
{"formula": "Mn3Al5", "space_group": "I4/mmm", "property": "surface energy and work function", "of": {"face": "(1 0 1)", "termination": "half a plane of Al, with Al at 0.49 Å and Mn at 0.94 Å beneath it as cut"}, "method": {"name": "r²SCAN on a slab", "program": "dft", "known_error": "In our r²SCAN tests on four faces of Fe and Ni, work functions were 0.25 to 1.0 eV too low, and Fe's mean surface energy matched measurement; other magnets' are untested."}, "notes": ["The slab was started in the crystal's magnetic order, and no other was tried at the face.", "The surface stress is rough: in our test on one face of a metal, it went from 0.8 to 1.9 N/m with the mesh and the thickness.", "The moments are sizes, for each element's outermost atoms, however deep those lie. Each is within a sphere whose radius is about 0.4 of its atom's shortest bond, so a change in that bond at the face changes the value by that alone.", "The cut leaves half of one plane on each side, and a face that ends in a whole plane can have very different values.", "The cut breaks 26.7 Al–Al (2.74 to 2.76 Å), 26.7 Mn–Al (2.63 to 2.76 Å) and 6.7 Mn–Mn (2.74 Å) bonds per nm², for the two new faces together.", "The slab is bare and stoichiometric. A learned potential (PET-OMat) chose its cut and starting positions, from which r²SCAN relaxed it. A reconstruction may have been missed, and no other thickness was tried.", "The remaining notes are on the crystal's structure and ground state.", "A non-collinear magnetic order, of which none was calculated, may be lower.", "r²SCAN can give a metal moments that are too large, or that the real one lacks, and can choose the wrong order.", "r²SCAN's large moments on Mn made several metals' volumes over 5% too large in our tests."], "caution": "The crystal's structure or ground state is in some doubt; see the notes after the results.", "values": {"surface_energy_J_per_m2": 1.68, "work_function_eV": 4.39, "tensile_surface_stress_averaged_over_directions_N_per_m": 1.6, "outer_atoms_move_out_from_slab_middle_A": {"Al": -0.08}, "moment_within_spheres_of_topmost_atoms_μB": {"Mn": 3.79}, "their_moment_within_spheres_in_the_crystal_μB": {"Mn": 2.95}}, "structure": {"cell": {"a": 3.879, "c": 14.979}, "sites": [["Mn", "2a", 0, 0, 0], ["Mn", "4e", 0, 0, 0.2495], ["Al", "2b", 0, 0, 0.5], ["Al", "8g", 0, 0.5, 0.1312]], "relaxed_in": "r²SCAN", "starting_structure": "a calculated one from the Alexandria database", "slab": {"atoms": 48, "thickness_A": 11.3, "surface_cell": {"a": 7.76, "b": 7.98, "gamma": 104.1}}}, "ground_state": {"method": "r²SCAN", "program": "dft", "energy_above_hull_meV_per_atom": 0, "magnetic_order": "ferrimagnetic"}, "notes_on_the_results": {"notes": ["Another cut of this face gives 1.77 J/m², as the mean of its two sides.", "Another cut of this face gives 1.73 J/m².", "The remaining notes are on the crystal's structure and ground state.", "Against the structure on which the magnetic orders were first compared, the lowest one's relaxation strains the crystal by up to 2.1% and shifts atoms by up to 0.06 Å."]}, "run_times": {"this_property": ["The learned potential PET-OMat, first guess at the structure, which DFT may not use (8 atoms): 8 s on 4 vCPUs (Intel Xeon).", "The learned potential PET-OMat, screening and relaxations of candidate slabs, 3 runs (at most 96 atoms): from 31 s (1 face) to 2.3 min (14 faces) on 16 vCPUs (AMD EPYC), summing to 3.6 min.", "r²SCAN relaxation in a fixed cell (40 atoms, 28 k-points, spin-polarised, cell with vacuum, 4 steps): 5 s on one H100 GPU.", "r²SCAN relaxation in a fixed cell (16 atoms, 100 k-points, spin-polarised, cell with vacuum, 6 steps): 25 s on 4 vCPUs (AMD EPYC 9R45).", "r²SCAN single point (40 atoms, 60 k-points, spin-polarised, cell with vacuum): 5 s on one H100 GPU.", "r²SCAN single point, 3 runs (spin-polarised): from 31 s (16 atoms, 196 k-points, cell with vacuum) to 2.2 min (8 atoms, 1,800 k-points) on 4 vCPUs, summing to 3.7 min.", "r²SCAN relaxation in a fixed cell, 3 runs (spin-polarised, cell with vacuum, 5 steps): from 88 s (24 atoms, 50 k-points) to 2.6 min (48 atoms, 25 k-points) on 16 vCPUs (Intel Xeon), summing to 6.0 min.", "r²SCAN single point, 5 runs (spin-polarised): from 42 s (8 atoms, 1,764 k-points) to 4.3 min (48 atoms, 49 k-points, cell with vacuum) on 16 vCPUs (Intel Xeon), summing to 11 min.", "Together these used 5.7 vCPU-hours and 10 s of an H100.", "These runs were for 5 cuts of its faces together."]}}